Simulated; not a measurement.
{"material": "amorphous Hf₇₆Al₁₈La₆ oxynitride with 24% N", "nominal_atomic_percent": {"Al": 6.72, "Hf": 28.37, "La": 2.24, "N": 15.04, "O": 47.63}, "how_its_cells_were_made": "The learned potential PET-MAD-S 1.6 cooled 6 melts of about 100 atoms (starting temperature 4400 to 4500 K) at 96 to 99 K/ps, with its pressure corrected to DFT's, to 45% of their starting temperature, and then to 300 K in a few ps. VASP, in r²SCAN+rVV10 without spin, then relaxed each glass's atoms and volume at 0 K. Springs kept the hot anions from pairing. So fast a quench leaves more disorder than a real glass has, and the composition may really crystallise or unmix.", "cell": "Number 4 of 6. One cell's values scatter about the glass's.", "atoms_in_the_cell": {"Al": 7, "Hf": 28, "La": 2, "N": 15, "O": 47}, "structure": {"method": "A learned potential's quench, last relaxed in r²SCAN+rVV10 by our DFT code.", "cubic_cell_side_angstrom": 10.747, "positions_angstrom": {"Al": [[2.25, 6.76, 7.01], [6.17, 2.95, 2.35], [9.92, 0.03, 3.88], [8.84, 1.92, 2.17], [1.2, 10.0, 0.89], [1.08, 8.9, 3.45], [9.4, 1.17, 7.87]], "Hf": [[3.58, 9.78, 8.82], [5.69, 8.25, 0.34], [5.08, 5.13, 0.91], [6.05, 3.5, 7.14], [4.11, 10.61, 1.94], [5.21, 6.55, 7.73], [2.55, 6.9, 1.97], [8.17, 3.54, 9.96], [10.61, 4.63, 0.91], [7.11, 9.0, 3.33], [4.2, 5.28, 4.32], [0.19, 5.54, 4.5], [1.6, 10.41, 6.34], [9.13, 10.16, 0.02], [0.74, 7.75, 9.52], [10.3, 4.48, 7.83], [8.68, 7.09, 0.04], [8.97, 3.09, 4.94], [7.32, 9.07, 8.34], [2.04, 3.51, 6.17], [7.17, 0.17, 5.93], [2.38, 4.76, 9.59], [4.12, 8.86, 4.95], [1.02, 1.8, 9.35], [7.88, 6.03, 5.76], [4.1, 1.35, 5.59], [7.58, 5.97, 2.67], [10.11, 8.36, 6.79]], "La": [[2.47, 2.83, 2.21], [4.97, 1.94, 9.99]], "N": [[10.39, 8.49, 0.32], [9.29, 5.24, 9.73], [1.51, 3.54, 8.15], [3.81, 3.84, 10.64], [1.39, 8.5, 7.46], [8.76, 4.99, 4.13], [5.47, 9.1, 2.2], [9.73, 2.69, 8.82], [7.53, 8.82, 10.36], [0.01, 3.75, 5.75], [2.18, 5.51, 5.53], [6.71, 6.37, 0.63], [5.79, 4.71, 2.87], [9.85, 6.56, 6.04], [3.64, 10.34, 6.68]], "O": [[8.21, 10.52, 4.09], [4.9, 1.76, 1.9], [8.07, 4.16, 6.63], [9.3, 5.89, 1.61], [3.93, 7.46, 6.38], [7.59, 2.52, 3.25], [0.14, 10.09, 2.56], [8.21, 7.95, 2.14], [2.36, 0.67, 1.3], [0.84, 6.04, 8.28], [3.82, 7.21, 3.66], [6.02, 9.49, 5.07], [5.59, 5.26, 5.96], [2.13, 9.13, 10.1], [4.04, 6.93, 0.58], [2.2, 9.26, 4.71], [8.63, 10.74, 8.92], [4.13, 2.83, 7.13], [10.64, 9.75, 5.15], [0.88, 7.15, 3.3], [2.36, 8.98, 2.03], [5.84, 4.89, 8.61], [10.01, 1.77, 3.54], [4.65, 10.24, 10.58], [5.19, 8.28, 8.92], [0.34, 0.57, 7.72], [9.24, 3.09, 0.93], [1.18, 3.29, 0.08], [4.06, 0.18, 3.94], [0.63, 4.37, 2.74], [1.38, 6.09, 0.23], [3.28, 5.08, 2.39], [3.56, 3.3, 4.51], [0.19, 0.42, 10.64], [6.99, 7.13, 4.26], [6.22, 10.57, 7.68], [2.02, 1.52, 5.55], [8.76, 1.46, 6.26], [9.52, 7.98, 8.66], [6.54, 3.38, 0.61], [7.09, 7.24, 7.32], [8.43, 9.46, 6.63], [3.3, 6.14, 8.42], [6.87, 2.5, 8.68], [6.1, 1.91, 5.65], [2.85, 0.9, 9.09], [8.28, 0.48, 1.42]]}}, "density": {"method": "The volume that VASP's r²SCAN+rVV10 gave after the learned potential's quench.", "known_error": "It was 4% from the measured density (root mean square) in 45 oxide glasses and dense films.", "g_per_cm3": 8.6}, "thermal_conductivity": {"method": "Calculated by the harmonic theory of Allen and Feldman, in r²SCAN+rVV10 without spin, by our plane-wave PAW DFT code. That relaxed the cell's atoms again at its volume, to 0.003 eV/Å, and found its force constants by perturbation theory, at 500 eV and Γ. They were interpolated to 4×4×4 wavevectors, with the long-ranged forces of the Born charges. A mode's diffusivity sums its couplings to the others by the heat flux, and we gave that sum's delta function a Gaussian's standard deviation of 1.2 meV, which is four spacings of the lower half of the modes. The modes have Bose–Einstein statistics, and the structure is frozen at every temperature. Anharmonicity, the long free paths of sound waves, any electrons' heat and a film's interfaces are left out.", "known_error": "It usually reads low, and it failed its check on films. For about 55 bulk oxide glasses at room temperature, it gave a median 0.8 of the measured value, and 0.65 to 1.1 for eight in ten. About a quarter of those were measured as diffusivities, which we multiplied by our own heat capacities. For 19 oxide and nitride films the median was 0.8 too, but that range was 0.5 to 1.6, and it predicted the changes between one laboratory's films no better than assuming none. In–Zn and In–Ga–Zn oxides read 0.45 to 0.75, and no oxide of Hf or Zr could be checked. Other temperatures are nearly unchecked, and the cold values can be much lower still, as Si₃N₄'s was at 100 K.", "at_300_k_w_per_m_k": 0.782, "along_x_y_and_z_at_300_k_w_per_m_k": [0.822, 0.791, 0.734], "by_temperature_w_per_m_k": {"100 K": 0.382, "150 K": 0.525, "200 K": 0.637, "250 K": 0.721, "300 K": 0.782, "400 K": 0.86, "500 K": 0.904, "600 K": 0.93}}, "dielectric_response": {"method": "Perturbation theory in r²SCAN+rVV10 by our DFT code, on a shifted 2×2×2 mesh, with the ions' part from the harmonic modes at Γ. One soft mode can dominate that part in a cell.", "known_error": "These weren't themselves checked against measurements. In 356 oxide cells both constants were a median 2% above those of a method in VASP, whose static constant erred by about 25% against measured oxides. That one was 1.6 to 1.8 times too high for five of nine films with much La or Zr, and only 0.4 to 0.6 of the four highest measured constants, those of Nb₂O₅, SrTa₂O₆, LaLuO₃ and a bismuth borate.", "electronic_dielectric_constant": 4.81, "static_dielectric_constant": 23.1, "mean_born_charges_e": {"Al": 3.04, "Hf": 4.85, "La": 4.29, "N": -3.1, "O": -2.54}}, "run_times": ["r²SCAN+rVV10 relaxation, perturbation theory with a field and Allen–Feldman sums in our DFT code (99 atoms): 722 s on 16 vCPUs (AMD EPYC)."]}